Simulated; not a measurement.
{"formula": "Sc3Te4", "space_group": "C2/m", "property": "band gap", "method": {"name": "HSE06, without phonons or spin–orbit coupling", "program": "dft", "known_error": "In our tests HSE06 left no gap in two magnets that are measured to have one of about 1 eV or more."}, "notes": ["The calculation keeps the crystal's symmetry, so it could miss a gap that needs orbitals or charges to order, or atoms to pair."], "caution": "The crystal's structure or ground state is in some doubt; see the notes after the results.", "values": {"band_gap_eV": 0.0, "sizes_of_the_largest_moments_within_atomic_spheres_μB": {"Sc": 0.34}}, "structure": {"cell": {"a": 15.221, "b": 4.114, "c": 7.209, "beta": 117.87}, "sites": [["Sc", "2a", 0, 0, 0], ["Sc", "4i", 0.254, 0, 0.2735], ["Te", "4i", 0.1182, 0, 0.4528], ["Te", "4i", 0.3709, 0, 0.0373]], "relaxed_in": "r²SCAN+rVV10", "starting_structure": "a calculated one from the Alexandria database"}, "ground_state": {"method": "r²SCAN+rVV10", "program": "dft", "energy_above_hull_meV_per_atom": 5, "band_gap_eV": 0.0, "band_gap_with_spin_orbit_eV": 0.0, "magnetic_order": "antiferromagnetic", "kind_of_order_is_decided_in_this_method": false}, "notes_on_the_results": {"notes": ["The bands touch, cross or nearly do, so any gap is under 0.05 eV.", "The band edges aren't followed once the gap has closed, so how far the bands overlap or have crossed is unknown.", "The remaining notes are on the crystal's structure and ground state.", "The crystal lies 5 meV per atom above another structure of this formula, one built by analogy with a form of Y₃Te₄, in space group Pbam.", "The magnetic order is undecided, since the lowest states are too close to rank with confidence. DFT often gives a metal weak moments that the real one lacks, so this one's may not be real."]}, "run_times": {"this_property": ["HSE06 single point with band energies (14 atoms, 48 k-points, bands at 8 k-points, spin-polarised): 6.4 h on 32 vCPUs (AMD EPYC)."]}}